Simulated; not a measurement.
{"formula": "K3YTh2S6", "space_group": "C2/m", "property": "relaxed structure and formation energy", "method": {"name": "r²SCAN+rVV10", "program": "our DFT code"}, "notes": ["A learned potential took the relaxation's first steps, and DFT finished it. No distortion of lower symmetry was looked for, except any that an order of spins or orbitals brings, so the crystal may be unstable against one.", "The values with spin–orbit coupling rest on a further run, with no atom moved. All the others leave it out. In our tests on ThN and ThTe, the coupling raised the formation energy by 0.01 eV per atom in our DFT code, but by 0.06 and 0.03 in VASP.", "The hull is built from a list of measured and predicted phases of these elements, in the same method. Most of those were relaxed by a learned potential and then loosely by DFT, which in a few left the potential's cell as it was.", "In our tests the cohesive energies of 22 transition metals missed by 0.4 eV per atom on average, and a compound carries its elements' errors in proportion.", "In our tests the cohesive energies of Th to Cm missed by up to 1 eV per atom.", "The states at the Fermi level are averaged over about 0.1 eV.", "A label such as K1 counts that element's sites, in the structure's order.", "The formation energy is relative to bcc K, hcp Y (ferromagnetic in r²SCAN+rVV10, unlike the real metal; the moments lower that metal by about 40 meV per Y atom), fcc Th and orthorhombic S₈.", "Our list of phases has no other structure of this formula, so none was compared.", "Thorium has no stable isotope, so this crystal is radioactive."], "structure": {"cell": {"a": 7.037, "b": 12.201, "c": 7.712, "beta": 107.75}, "sites": [["K", "2a", 0, 0, 0], ["K", "4g", 0, 0.333, 0], ["Y", "2d", 0, 0.5, 0.5], ["Th", "4h", 0, 0.1666, 0.5], ["S", "4i", 0.2423, 0, 0.7134], ["S", "8j", 0.2354, 0.3356, 0.7135]], "relaxed_in": "r²SCAN+rVV10", "before_relaxation": {"source": "a calculated one from the Alexandria database", "space_group": "C2/m", "cell": {"a": 7.082, "b": 12.265, "c": 7.828, "beta": 107.55}, "sites": [["K", "2a", 0, 0, 0], ["K", "4g", 0, 0.3333, 0], ["Y", "2d", 0, 0.5, 0.5], ["Th", "4h", 0, 0.1666, 0.5], ["S", "4i", 0.2399, 0, 0.7102], ["S", "8j", 0.2352, 0.3349, 0.7102]]}}, "values": {"formation_energy_eV_per_atom": -2.013, "energy_above_hull_meV_per_atom": 61, "cohesive_energy_eV_per_atom": 5.2, "band_gap_eV": 0.0, "states_at_fermi_level_per_eV_per_atom": 0.55, "unenhanced_sommerfeld_coefficient_mJ_per_K2_per_mol_of_atoms": 1.3, "density_g_per_cm3": 4.54, "volume_Å3_per_atom": 26.28, "magnetic_order": "none", "formation_energy_with_spin_orbit_eV_per_atom": -2.012, "band_gap_with_spin_orbit_eV": 0.0, "states_at_fermi_level_with_spin_orbit_per_eV_per_atom": 0.53, "dimensions_of_bonding": 3, "is_polar": false, "nearest_neighbours_Å": {"Y–S": 2.8, "Th–S": 2.84, "K–S": 3.14}, "neighbours": {"K1": "6 S (4 at 3.14 and 2 at 3.18 Å) [KS₆ octahedron, angles 79 to 101°]", "K2": "6 S (4 at 3.14 and 2 at 3.17 Å) [KS₆ octahedron, angles 79 to 100°]", "Y": "6 S at 2.80 Å [YS₆ octahedron]", "Th": "6 S at 2.84 Å [ThS₆ octahedron]", "S1": "1 Y at 2.80 Å, 2 Th at 2.84 Å and 3 K (2 at 3.14 and 1 at 3.18 Å)", "S2": "1 Y at 2.80 Å, 2 Th at 2.84 Å and 3 K (2 at 3.14 and 1 at 3.17 Å)"}, "lowest_mixture_of_other_formulas": [{"formula": "K2ThS3", "space_group": "C2/m", "share_of_atoms": 0.5, "formation_energy_eV_per_atom": -1.986, "structure_is_from": "Alexandria"}, {"formula": "KYS2", "space_group": "R-3m", "share_of_atoms": 0.333, "formation_energy_eV_per_atom": -2.206, "structure_is_from": "the Materials Project"}, {"formula": "ThS", "space_group": "Fm-3m", "share_of_atoms": 0.167, "formation_energy_eV_per_atom": -2.076, "structure_is_from": "the Materials Project"}], "energy_above_that_mixture_meV_per_atom": 61}, "notes_on_the_results": {"notes": ["Through its 6 S, Y shares edges with 6 Th. Through its 6 S, Th shares edges with 3 Y and 3 Th. That count leaves out K.", "No lower state came from starting with parallel or opposed spins. The first, coarse run had moments, which died in the relaxation."], "on_the_method": {"known_error": "On compounds with a large volume per atom in our tests, it missed measured formation enthalpies by 0.06 eV per atom and volumes by 1.7% on average. Its competing phases and elements may have used any of our builds. Put on one zero, their energies agreed within 0.13 meV per atom in nine of ten, but about one magnetic run in fifty ended in another state."}}, "run_times": {"relaxation_and_ground_state": ["The learned potential PET-MAD, first guess at the structure, which DFT may not use (12 atoms): 13 s on 4 vCPUs (AMD EPYC).", "Our DFT code, r²SCAN+rVV10 single point (12 atoms, 30 k-points, spin-polarised): 24 s on 4 vCPUs (Intel Xeon).", "Our DFT code, r²SCAN+rVV10 single point, 12 runs: from 8 s (12 atoms, 120 k-points, light settings) to 49 s (24 atoms, 72 k-points, spin-polarised, light settings) on 16 vCPUs (Intel Xeon), summing to 4.1 min.", "Our DFT code, r²SCAN+rVV10 relaxation, 2 runs (12 atoms, 120 k-points, spin-polarised, 5 steps): 18 to 25 s each on 16 vCPUs (Intel Xeon).", "Our DFT code, r²SCAN+rVV10 single point with band energies (12 atoms, 180 k-points, bands at 227 k-points): 22 s on 16 vCPUs (Intel Xeon).", "Our DFT code, r²SCAN+rVV10 single point with density of states (12 atoms, 4×4×4 k-mesh, 8×8×8 k-mesh for the density of states): 12 s on 16 vCPUs (Intel Xeon).", "Our DFT code, r²SCAN+rVV10+SOC single point with density of states (12 atoms, 4×4×4 k-mesh, 8×8×8 k-mesh for the density of states): 72 s on 16 vCPUs (Intel Xeon).", "Together these used 1.8 vCPU-hours."]}}